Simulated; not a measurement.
{"formula": "CeSe2S", "space_group": "P2_1/m", "property": "one free layer's structure and bands, and the energy to peel it off the crystal", "method": {"name": "r²SCAN+rVV10, with HSE06 for the gap that is marked so", "program": "dft", "known_error": "In our tests its exfoliation energies lay within the wide scatter of measurements for three crystals and 35% under the one measurement for a fourth, the gaps of 11 monolayers were on average a fifth narrower than tunnelling spectra give on a substrate (which itself narrows them), and the ionisation energies of three dichalcogenides were within 0.15 eV of the usual values on a substrate, so that with the narrow gaps their affinities came out 0.4 to 0.6 eV too large, while wide-gap BN's ionisation energy was 1.5 eV too small. Those tests were all without HSE06."}, "notes": ["X lies along the layer's a, and Y along its b.", "The layer's values leave out spin–orbit coupling.", "The shortest contact between the crystal's layers is Se–Se.", "The layer was relaxed with about 14 Å of vacuum between its images, keeping its symmetry, and wasn't tested for distortions or unstable vibrations. Its cell is converged to about 0.3% by its stress, with any steps made between relaxations in fixed cells.", "The space group and the ground state are the bulk crystal's, as are the sizes of the errors in the later notes, though their warnings about the method hold for the layer too.", "The remaining notes are on the crystal's structure and ground state.", "r²SCAN leaves the 4f electron of trivalent Ce at the Fermi level, which can make an insulator a metal. A partly filled 4f shell has several states in r²SCAN, and a calculation can end in one that is up to 0.1 eV per atom above the lowest."], "caution": "Some of these results are doubtful; see the notes after them.", "values": {"exfoliation_energy_meV_per_Å2": 19.3, "exfoliation_energy_meV_per_atom": 54, "layer_band_gap_eV": 0.73, "layer_gap_is_direct": null, "layer_least_direct_gap_eV": 0.78, "layer_least_direct_gap_at": "a point 0.4 of the way from Γ to X", "layer_band_gap_hse06_eV": 1.49, "layer_ionisation_energy_eV": 6.21, "layer_electron_affinity_eV": 5.48, "layer_magnetic_order": "none", "layer_thickness_between_outermost_nuclei_Å": 6.2, "layer_strain_when_freed_percent": {"least": -0.3, "greatest": 0.3}, "layer_spacing_in_the_crystal_Å": 9.28, "shortest_contact_between_layers_Å": 3.95}, "structure": {"free_layer": {"layer_group_in_its_standard_setting": "pmmn", "cell": {"a": 4.085, "b": 5.523, "gamma": 90.0}, "columns": ["element", "x", "y", "height_Å"], "atoms": [["Ce", 0.75, 0.25, -1.342], ["Ce", 0.25, 0.75, 1.342], ["Se", 0.25, 0.0393, -3.101], ["Se", 0.25, 0.4607, -3.101], ["Se", 0.75, 0.5393, 3.101], ["Se", 0.75, 0.9607, 3.101], ["S", 0.75, 0.75, -0.543], ["S", 0.25, 0.25, 0.543]], "relaxed_in": "r²SCAN+rVV10"}, "bulk_crystal": {"cell": {"a": 5.504, "b": 4.096, "c": 9.356, "beta": 97.28}, "sites": [["Ce", "2e", 0.2187, 0.25, 0.3551], ["Se", "2e", 0.0466, 0.25, 0.8238], ["Se", "2e", 0.6293, 0.25, 0.8443], ["S", "2e", 0.735, 0.25, 0.4419]], "relaxed_in": "r²SCAN+rVV10", "starting_structure": "a guess, made by putting other elements into another crystal's structure, and relaxing or resizing it with learned potentials"}}, "ground_state": {"method": "r²SCAN+rVV10", "program": "dft", "energy_above_hull_meV_per_atom": 12, "magnetic_order": "none"}, "notes_on_the_results": {"notes": ["The layer's gap comes out indirect, with its valence top at a point 0.3 of the way from Γ to X and its conduction bottom at a point 0.6 of the way from Γ to X, but by under 0.1 eV, too little for the method to settle.", "In HSE06, by the DFT code, at the same positions and without spin–orbit coupling, the layer's gap is 1.49 eV, direct or nearly so. The crystal's gap in HSE06 is 1.46 eV.", "The remaining notes are on the crystal's structure and ground state.", "Another structure of this formula, one from Alexandria in space group Cmcm, lies 11 meV per atom below the crystal.", "At its size, the gap in r²SCAN+rVV10 is typically 20 to 40% too narrow, by our tests, and can be under half the real one.", "Its Ce comes out tetravalent, with no moment, which is doubtful in a compound without N, O, F or Cl: in our tests Ce was trivalent in all 30 such compounds that had a gap and a measured structure, though most of their formulas ask for that. So the real crystal, if it exists, may have moments on Ce, and then a narrower gap or none, whatever the method's usual error."]}, "run_times": {"this_property": ["r²SCAN+rVV10 single point, 7 runs (8 atoms): from 12 s (48 k-points, cell with vacuum) to 23 s (192 k-points) on 4 vCPUs (AMD EPYC), summing to 2.1 min.", "r²SCAN+rVV10 single point (8 atoms, 192 k-points): 10 s on 16 vCPUs (AMD EPYC).", "r²SCAN+rVV10 relaxation in a fixed cell, 4 runs (8 atoms, 48 k-points, cell with vacuum): from 11 s (5 steps) to 15 s (6 steps) on 16 vCPUs, summing to 48 s.", "r²SCAN+rVV10 single point with band energies, 2 runs (8 atoms, 48 k-points, cell with vacuum): 13 s (bands at 42 k-points) and 18 s (bands at 83 k-points) on 16 vCPUs.", "r²SCAN+rVV10 single point with band energies (8 atoms, 48 k-points, bands at 20 k-points, cell with vacuum): 25 s on 4 vCPUs (AMD EPYC).", "HSE06 single point with band energies (8 atoms, 30 k-points, bands at 2 k-points): 89 s on 32 vCPUs (AMD EPYC).", "HSE06 single point with band energies (8 atoms, 80 k-points, bands at 6 k-points): 2.2 min on 16 vCPUs (AMD EPYC).", "Together these used 2.0 vCPU-hours."]}}